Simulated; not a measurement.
{"formula": "Tb2ReB6", "space_group": "Pbam", "property": "relaxed structure and formation energy", "method": {"name": "r²SCAN", "program": "our DFT code", "known_error": "On compounds of trivalent lanthanides with 4f in the core in our tests, it missed measured volumes by 1.5% and five formation enthalpies by 0.1 eV per atom on average. Its competing phases and elements may have used any of our builds. Put on one zero, their energies agreed within 0.13 meV per atom in nine of ten, but about one magnetic run in fifty ended in another state."}, "notes": ["A learned potential took the relaxation's first steps, and DFT finished it. No distortion of lower symmetry was looked for, except any that an order of spins or orbitals brings, so the crystal may be unstable against one.", "The values with spin–orbit coupling rest on a further run, with no atom moved. All the others leave it out. The coupling's change in the states at the Fermi level is from a coarse mesh of k-points, which in our tests left it up to 0.06 per eV per atom off.", "The hull is built from a list of measured and predicted phases of these elements, in the same method. Most of those were relaxed by a learned potential and then loosely by DFT, which in a few left the potential's cell as it was.", "The states at the Fermi level are averaged over about 0.1 eV.", "A label such as Tb1 counts that element's sites, in the structure's order.", "Our list of phases has no other structure of this formula, so none was compared.", "Tb is calculated as trivalent, with its 4f electrons held in the core, so their moment and levels are left out. Its PAW file is pslibrary's, regenerated with an added f projector that was set by agreement with VASP.", "Holding 4f in the core leaves false steps in formation energy from one lanthanide to the next. The energy above the hull mostly cancels these steps. A frozen 4f shell overstates the lanthanides' contraction.", "Its values with spin–orbit coupling are our DFT code's without it, plus the changes that VASP finds in r²SCAN, since our DFT code can't add it with our PAW files that hold 4f electrons in the core."], "structure": {"cell": {"a": 9.19, "b": 11.574, "c": 3.696}, "sites": [["Tb", "4g", 0.0577, 0.1306, 0], ["Tb", "4g", 0.1762, 0.4141, 0], ["Re", "4g", 0.138, 0.6791, 0], ["B", "4h", 0.0171, 0.2884, 0.5], ["B", "4h", 0.0533, 0.5675, 0.5], ["B", "4h", 0.1002, 0.9719, 0.5], ["B", "4h", 0.1306, 0.8137, 0.5], ["B", "4h", 0.2094, 0.2346, 0.5], ["B", "4h", 0.248, 0.5821, 0.5]], "relaxed_in": "r²SCAN", "before_relaxation": {"source": "a calculated one from the Materials Project", "space_group": "Pbam", "cell": {"a": 9.194, "b": 11.578, "c": 3.699}, "sites": [["Tb", "4g", 0.0574, 0.1306, 0], ["Tb", "4g", 0.1762, 0.4139, 0], ["Re", "4g", 0.1384, 0.6792, 0], ["B", "4h", 0.0168, 0.2883, 0.5], ["B", "4h", 0.0534, 0.5674, 0.5], ["B", "4h", 0.1002, 0.9719, 0.5], ["B", "4h", 0.1309, 0.8138, 0.5], ["B", "4h", 0.2089, 0.2345, 0.5], ["B", "4h", 0.2483, 0.5819, 0.5]]}}, "values": {"formation_energy_eV_per_atom": -0.677, "energy_above_hull_meV_per_atom": 0, "band_gap_eV": 0.0, "states_at_fermi_level_per_eV_per_atom": 0.18, "unenhanced_sommerfeld_coefficient_mJ_per_K2_per_mol_of_atoms": 0.43, "density_g_per_cm3": 9.61, "volume_Å3_per_atom": 10.92, "magnetic_order_without_4f_moments": "none", "formation_energy_with_spin_orbit_eV_per_atom": -0.669, "band_gap_with_spin_orbit_eV": 0.0, "states_at_fermi_level_with_spin_orbit_per_eV_per_atom": 0.18, "dimensions_of_bonding": 3, "is_polar": false, "nearest_neighbours_Å": {"B–B": 1.73, "Re–B": 2.36, "Tb–B": 2.61}, "neighbours": {"Tb1": "12 B (4 at 2.61, 2 at 2.62 and 6 at 2.63 Å), 2 Re at 2.84 and 2.85 Å and 6 Tb at 3.20 to 3.70 Å", "Tb2": "14 B at 2.76 to 2.84 Å, 3 Re (1 at 3.08, 1 at 3.09 and 1 at 3.21 Å) and 6 Tb at 3.46 to 3.80 Å", "Re": "10 B at 2.36 to 2.42 Å and 5 Tb at 2.84 to 3.21 Å", "B1, B2 and B5": "3 B at 1.73 to 1.87 Å, 2 Re at 2.36 to 2.41 Å and 4 Tb at 2.61 to 2.81 Å", "B3": "3 B (1 at 1.85, 1 at 1.89 and 1 at 1.95 Å) and 6 Tb (4 at 2.63 and 2 at 2.84 Å)", "B4": "3 B (1 at 1.73, 1 at 1.80 and 1 at 1.85 Å), 2 Re at 2.42 Å and 4 Tb (2 at 2.61 and 2 at 2.81 Å)", "B6": "3 B (1 at 1.80, 1 at 1.81 and 1 at 1.89 Å), 2 Re at 2.39 Å and 4 Tb (2 at 2.63 and 2 at 2.76 Å)"}, "shortest_distances_of_other_pairs_Å": {"Re–Re": 3.7}, "lowest_mixture_of_other_formulas": [{"formula": "Tb3ReB7", "space_group": "Cmcm", "share_of_atoms": 0.489, "formation_energy_eV_per_atom": -0.666, "structure_is_from": "the Materials Project"}, {"formula": "TbReB4", "space_group": "Pbam", "share_of_atoms": 0.4, "formation_energy_eV_per_atom": -0.648, "structure_is_from": "the Materials Project"}, {"formula": "TbB4", "space_group": "P4/mbm", "share_of_atoms": 0.111, "formation_energy_eV_per_atom": -0.677, "structure_is_from": "the Materials Project"}], "energy_above_that_mixture_meV_per_atom": -17}, "notes_on_the_results": {"notes": ["The formation energy is relative to hcp Tb (taken without spin, though weak 5d moments would lower that metal by about 20 meV per atom in r²SCAN with 4f frozen), hcp Re and α-rhombohedral B.", "The relaxed crystal is itself among the listed phases, one from the Materials Project, and the Materials Project or the COD lists a sample in its space group.", "No lower state came from starting with parallel or opposed spins."]}, "run_times": {"relaxation_and_ground_state": ["The learned potential PET-OMat, first guess at the structure, which DFT may not use (36 atoms): 9 s on 4 vCPUs (AMD EPYC).", "Our DFT code, r²SCAN single point (36 atoms, 24 k-points, spin-polarised): 36 s on 4 vCPUs (AMD EPYC).", "Our DFT code, r²SCAN single point, 11 runs: from 7 s (36 atoms, 84 k-points, light settings) to 47 s (72 atoms, 54 k-points, spin-polarised, light settings) on 16 vCPUs (AMD EPYC), summing to 4.0 min.", "Our DFT code, r²SCAN relaxation (36 atoms, 108 k-points, 6 steps): 21 s on 16 vCPUs (AMD EPYC).", "Our DFT code, r²SCAN single point with band energies (36 atoms, 144 k-points, bands at 132 k-points): 31 s on 16 vCPUs (AMD EPYC)."]}}